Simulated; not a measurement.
{"formula": "Ca2CrO4", "space_group": "C2", "property": "electric field gradients and quadrupole couplings", "method": {"name": "r²SCAN+U (U = 1 eV on Cr)", "program": "dft", "known_error": "In our tests on 74 crystals, none a known magnet or with a U, 83 quadrupole couplings lay typically 10% from the measured ones, but small ones can be far off, and in four salts with nearly degenerate d orbitals Fe's Mössbauer splittings were mostly 1.6 to 3 times too large."}, "notes": ["The gradients are for atoms at rest. Vzz is the tensor's principal value of largest size. A coupling is the size of eQVzz/h, for the isotope's tabulated quadrupole moment Q (Stone, IAEA, INDC(NDS)-0833, 2021). A site's number counts its element's sites in the structure's order.", "The gradients are those of the magnetic state, whose order, uneven filling of the orbitals or slight distortion can give a site a gradient or an asymmetry that the structure's symmetry forbids. Where it makes a site's atoms differ, the largest is given. An NQR line leaves out the hyperfine field of that order, which would split it.", "The remaining notes are on the crystal's structure and ground state.", "r²SCAN+U can choose the wrong magnetic order, or give one to a crystal that really has none.", "With a U, an order of the d orbitals can distort a crystal far more than it really does."], "caution": "Some of these results are doubtful; see the notes after them.", "structure": {"cell": {"a": 7.364, "b": 24.084, "c": 7.39, "beta": 90.34}, "sites": [["Ca", "2a", 0, 0, 0], ["Ca", "2a", 0, 0.148, 0], ["Ca", "2a", 0, 0.5003, 0], ["Ca", "2a", 0, 0.6484, 0], ["Ca", "2b", 0, 0, 0.5], ["Ca", "2b", 0, 0.1478, 0.5], ["Ca", "2b", 0, 0.5003, 0.5], ["Ca", "2b", 0, 0.6481, 0.5], ["Ca", "4c", 0.2455, 0.25, 0.2508], ["Ca", "4c", 0.2455, 0.3982, 0.2506], ["Ca", "4c", 0.2476, 0.2501, 0.7494], ["Ca", "4c", 0.2476, 0.3982, 0.7498], ["Cr", "2a", 0, 0.3241, 0], ["Cr", "2a", 0, 0.8241, 0], ["Cr", "2b", 0, 0.3241, 0.5], ["Cr", "2b", 0, 0.8241, 0.5], ["Cr", "4c", 0.25, 0.0741, 0.2498], ["Cr", "4c", 0.2499, 0.5742, 0.2498], ["O", "2a", 0, 0.2432, 0], ["O", "2a", 0, 0.4051, 0], ["O", "2a", 0, 0.7439, 0], ["O", "2a", 0, 0.9044, 0], ["O", "2b", 0, 0.2416, 0.5], ["O", "2b", 0, 0.4066, 0.5], ["O", "2b", 0, 0.7441, 0.5], ["O", "2b", 0, 0.9041, 0.5], ["O", "4c", 0.0045, 0.0744, 0.2047], ["O", "4c", 0.0047, 0.574, 0.705], ["O", "4c", 0.0394, 0.3241, 0.7454], ["O", "4c", 0.0429, 0.8241, 0.2456], ["O", "4c", 0.2054, 0.0738, 0.5047], ["O", "4c", 0.2049, 0.5743, 0.0047], ["O", "4c", 0.2449, 0.3241, 0.0432], ["O", "4c", 0.2486, 0.6548, 0.2501], ["O", "4c", 0.2491, 0.6549, 0.75], ["O", "4c", 0.249, 0.8241, 0.5393], ["O", "4c", 0.2486, 0.9933, 0.249], ["O", "4c", 0.249, 0.9933, 0.7511]], "relaxed_in": "r²SCAN+U (U = 1 eV on Cr)", "starting_structure": "a calculated one from the Open Quantum Materials Database"}, "values": {"sites": {"Ca1": {"Vzz_1e21_V_per_m2": -3.64, "asymmetry": 0.78, "isotope": "43Ca", "quadrupole_coupling_size_MHz": 3.59, "highest_NQR_line_MHz": 0.719}, "Ca2": {"Vzz_1e21_V_per_m2": -4.07, "asymmetry": 0.75, "isotope": "43Ca", "quadrupole_coupling_size_MHz": 4.02, "highest_NQR_line_MHz": 0.809}, "Ca3": {"Vzz_1e21_V_per_m2": -3.99, "asymmetry": 0.75, "isotope": "43Ca", "quadrupole_coupling_size_MHz": 3.94, "highest_NQR_line_MHz": 0.794}, "Ca4": {"Vzz_1e21_V_per_m2": -3.82, "asymmetry": 0.74, "isotope": "43Ca", "quadrupole_coupling_size_MHz": 3.77, "highest_NQR_line_MHz": 0.759}, "Ca5": {"Vzz_1e21_V_per_m2": -3.73, "asymmetry": 0.76, "isotope": "43Ca", "quadrupole_coupling_size_MHz": 3.68, "highest_NQR_line_MHz": 0.741}, "Ca6": {"Vzz_1e21_V_per_m2": -4.58, "asymmetry": 0.64, "isotope": "43Ca", "quadrupole_coupling_size_MHz": 4.51, "highest_NQR_line_MHz": 0.926}, "Ca7": {"Vzz_1e21_V_per_m2": -4.69, "asymmetry": 0.65, "isotope": "43Ca", "quadrupole_coupling_size_MHz": 4.63, "highest_NQR_line_MHz": 0.947}, "Ca8": {"Vzz_1e21_V_per_m2": -3.56, "asymmetry": 0.85, "isotope": "43Ca", "quadrupole_coupling_size_MHz": 3.51, "highest_NQR_line_MHz": 0.695}, "Ca9": {"Vzz_1e21_V_per_m2": -3.56, "asymmetry": 0.74, "isotope": "43Ca", "quadrupole_coupling_size_MHz": 3.51, "highest_NQR_line_MHz": 0.709}, "Ca10": {"Vzz_1e21_V_per_m2": -3.55, "asymmetry": 0.73, "isotope": "43Ca", "quadrupole_coupling_size_MHz": 3.5, "highest_NQR_line_MHz": 0.708}, "Ca11": {"Vzz_1e21_V_per_m2": -3.53, "asymmetry": 0.87, "isotope": "43Ca", "quadrupole_coupling_size_MHz": 3.48, "highest_NQR_line_MHz": 0.686}, "Ca12": {"Vzz_1e21_V_per_m2": -3.55, "asymmetry": 0.85, "isotope": "43Ca", "quadrupole_coupling_size_MHz": 3.5, "highest_NQR_line_MHz": 0.693}, "Cr1": {"Vzz_1e21_V_per_m2": -8.64, "asymmetry": 0.68, "isotope": "53Cr", "quadrupole_coupling_size_MHz": 31.3, "highest_NQR_line_MHz": 16.8}, "Cr2": {"Vzz_1e21_V_per_m2": -8.32, "asymmetry": 0.36, "isotope": "53Cr", "quadrupole_coupling_size_MHz": 30.2, "highest_NQR_line_MHz": 15.4}, "Cr3": {"Vzz_1e21_V_per_m2": -8.13, "asymmetry": 0.63, "isotope": "53Cr", "quadrupole_coupling_size_MHz": 29.5, "highest_NQR_line_MHz": 15.7}, "Cr4": {"Vzz_1e21_V_per_m2": -9.25, "asymmetry": 0.08, "isotope": "53Cr", "quadrupole_coupling_size_MHz": 33.6, "highest_NQR_line_MHz": 16.8}, "Cr5": {"Vzz_1e21_V_per_m2": -7.84, "asymmetry": 0.8, "isotope": "53Cr", "quadrupole_coupling_size_MHz": 28.4, "highest_NQR_line_MHz": 15.7}, "Cr6": {"Vzz_1e21_V_per_m2": -8.39, "asymmetry": 0.69, "isotope": "53Cr", "quadrupole_coupling_size_MHz": 30.4, "highest_NQR_line_MHz": 16.4}, "O1": {"Vzz_1e21_V_per_m2": 3.07, "asymmetry": 0.71, "Vzz_axis": "along b (towards a neighbouring Cr)", "isotope": "17O", "quadrupole_coupling_size_MHz": 1.9, "highest_NQR_line_MHz": 0.527}, "O2": {"Vzz_1e21_V_per_m2": 3.07, "asymmetry": 0.63, "Vzz_axis": "along b (towards a neighbouring Cr)", "isotope": "17O", "quadrupole_coupling_size_MHz": 1.9, "highest_NQR_line_MHz": 0.534}, "O3": {"Vzz_1e21_V_per_m2": 2.73, "asymmetry": 0.56, "Vzz_axis": "along b (towards a neighbouring Cr)", "isotope": "17O", "quadrupole_coupling_size_MHz": 1.69, "highest_NQR_line_MHz": 0.48}, "O4": {"Vzz_1e21_V_per_m2": 2.73, "asymmetry": 0.49, "Vzz_axis": "along b (towards a neighbouring Cr)", "isotope": "17O", "quadrupole_coupling_size_MHz": 1.69, "highest_NQR_line_MHz": 0.486}, "O5": {"Vzz_1e21_V_per_m2": 2.81, "asymmetry": 0.37, "Vzz_axis": "along b (towards a neighbouring Cr)", "isotope": "17O", "quadrupole_coupling_size_MHz": 1.74, "highest_NQR_line_MHz": 0.508}, "O6": {"Vzz_1e21_V_per_m2": 2.79, "asymmetry": 0.49, "Vzz_axis": "along b (towards a neighbouring Cr)", "isotope": "17O", "quadrupole_coupling_size_MHz": 1.73, "highest_NQR_line_MHz": 0.496}, "O7": {"Vzz_1e21_V_per_m2": 2.64, "asymmetry": 0.92, "Vzz_axis": "along b (towards a neighbouring Cr)", "isotope": "17O", "quadrupole_coupling_size_MHz": 1.64, "highest_NQR_line_MHz": 0.438}, "O8": {"Vzz_1e21_V_per_m2": 2.61, "asymmetry": 0.85, "Vzz_axis": "along b (towards a neighbouring Cr)", "isotope": "17O", "quadrupole_coupling_size_MHz": 1.62, "highest_NQR_line_MHz": 0.438}, "O9": {"Vzz_1e21_V_per_m2": 5.41, "asymmetry": 0.91, "Vzz_axis": "along a (towards a neighbouring Cr)", "isotope": "17O", "quadrupole_coupling_size_MHz": 3.35, "highest_NQR_line_MHz": 0.899}, "O10": {"Vzz_1e21_V_per_m2": 5.41, "asymmetry": 0.93, "Vzz_axis": "along a (towards a neighbouring Cr)", "isotope": "17O", "quadrupole_coupling_size_MHz": 3.35, "highest_NQR_line_MHz": 0.895}, "O11": {"Vzz_1e21_V_per_m2": 5.8, "asymmetry": 0.66, "Vzz_axis": "towards a neighbouring Cr", "isotope": "17O", "quadrupole_coupling_size_MHz": 3.59, "highest_NQR_line_MHz": 1.01}, "O12": {"Vzz_1e21_V_per_m2": 5.75, "asymmetry": 0.49, "Vzz_axis": "along c (towards a neighbouring Cr)", "isotope": "17O", "quadrupole_coupling_size_MHz": 3.56, "highest_NQR_line_MHz": 1.02}, "O13": {"Vzz_1e21_V_per_m2": 5.53, "asymmetry": 0.91, "Vzz_axis": "along c (towards a neighbouring Cr)", "isotope": "17O", "quadrupole_coupling_size_MHz": 3.42, "highest_NQR_line_MHz": 0.919}, "O14": {"Vzz_1e21_V_per_m2": 5.55, "asymmetry": 0.89, "Vzz_axis": "along c (towards a neighbouring Cr)", "isotope": "17O", "quadrupole_coupling_size_MHz": 3.43, "highest_NQR_line_MHz": 0.924}, "O15": {"Vzz_1e21_V_per_m2": 5.44, "asymmetry": 0.62, "Vzz_axis": "along a (towards a neighbouring Cr)", "isotope": "17O", "quadrupole_coupling_size_MHz": 3.37, "highest_NQR_line_MHz": 0.949}, "O16": {"Vzz_1e21_V_per_m2": 3.09, "asymmetry": 0.5, "Vzz_axis": "along b (towards a neighbouring Cr)", "isotope": "17O", "quadrupole_coupling_size_MHz": 1.91, "highest_NQR_line_MHz": 0.549}, "O17": {"Vzz_1e21_V_per_m2": 3.08, "asymmetry": 0.44, "Vzz_axis": "along b (towards a neighbouring Cr)", "isotope": "17O", "quadrupole_coupling_size_MHz": 1.91, "highest_NQR_line_MHz": 0.553}, "O18": {"Vzz_1e21_V_per_m2": 5.66, "asymmetry": 0.18, "Vzz_axis": "along a (towards a neighbouring Cr)", "isotope": "17O", "quadrupole_coupling_size_MHz": 3.5, "highest_NQR_line_MHz": 1.04}, "O19": {"Vzz_1e21_V_per_m2": 3.08, "asymmetry": 0.37, "Vzz_axis": "along b (towards a neighbouring Cr)", "isotope": "17O", "quadrupole_coupling_size_MHz": 1.91, "highest_NQR_line_MHz": 0.557}, "O20": {"Vzz_1e21_V_per_m2": 3.07, "asymmetry": 0.45, "Vzz_axis": "along b (towards a neighbouring Cr)", "isotope": "17O", "quadrupole_coupling_size_MHz": 1.9, "highest_NQR_line_MHz": 0.551}}}, "ground_state": {"method": "r²SCAN+U", "program": "dft", "energy_above_hull_meV_per_atom": 31, "magnetic_order": "ferrimagnetic", "kind_of_order_is_decided_in_this_method": false}, "notes_on_the_results": {"notes": ["By Löwdin's projections, O11's p orbital along the axis of Vzz holds 1.57 electrons, and the two across it 1.71 each on average; O12's p orbital along the axis of Vzz holds 1.57 electrons, and the two across it 1.70 each on average; O18's p orbital along the axis of Vzz holds 1.57 electrons, and the two across it 1.70 each on average. These counts move charge from anions to cations, so they compare only between sites with like neighbours, and to about 0.03 electron. In our tests an imbalance of under 0.2 electron followed the gradient poorly.", "Where the asymmetry is near 1, Vzz's sign and axis say little.", "The remaining notes are on the crystal's structure and ground state.", "The crystal's structure is within 0.1 Å of space group I4_1/acd.", "The crystal's relaxation began in space group I4_1/acd with 28 atoms in the primitive cell, and didn't keep that symmetry.", "The magnetic order is undecided, since the lowest states are too close to rank with confidence.", "The electrons with a U may settle in several states, and this is the lowest that a search found in this cell.", "In our tests on oxides of tetravalent or pentavalent Cr, so narrow a gap in r²SCAN with a U was typically a quarter of HSE06's. So it may be several times too narrow, though the only one that we could set against measurement was too wide."]}, "run_times": {"this_property": ["r²SCAN+U single point with electric field gradients (56 atoms, 200 k-points, spin-polarised): 28 min on 32 vCPUs (Intel Xeon).", "r²SCAN+U single point (56 atoms, 200 k-points, spin-polarised): 29 min on 32 vCPUs (Intel Xeon).", "Together these used 30 vCPU-hours."]}}